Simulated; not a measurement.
{"formula": "NaCu2RuCl8", "space_group": "P-1", "property": "effective masses", "method": {"name": "r²SCAN+rVV10 without spin–orbit coupling or phonons, as the bare bands' conductivity masses, averaged over each edge's carriers at 300 K", "program": "The DFT code and BoltzTraP2 26.3.1", "known_error": "Our tests don't cover masses that fail their checks, or that are from a gap under 0.1 eV."}, "notes": ["Carrier masses, by BoltzTraP2 on the DFT code's bands in r²SCAN+rVV10 without spin–orbit coupling, whose gap is 0.07 eV. They are averaged over the carriers in all of a band edge's valleys at 300 K, with one relaxation time. The figures in these notes are only a guide, and aren't given as values.", "Values are capped at 50 mₑ. A heavier mass is only rough, and the interpolation's noise can make it far too light.", "The remaining notes are on the crystal's structure and ground state.", "r²SCAN binds monovalent Cu in halides too weakly against divalent Cu and the metal, by 0.3 to 0.5 eV for each Cu atom in our tests against measurement. So it makes the real CuCl, CuBr and CuI unstable, and halides with less Cu too stable.", "Without a U, the gap in r²SCAN+rVV10 of a compound with moments on an open d shell can be several times too narrow.", "r²SCAN+rVV10 can choose the wrong magnetic order, or give one to a crystal that really has none."], "caution": "Some of these results are doubtful; see the notes after them.", "values": {"electron_mass_mₑ": null, "hole_mass_mₑ": null}, "structure": {"cell": {"a": 5.947, "b": 6.264, "c": 7.801, "alpha": 70.08, "beta": 89.07, "gamma": 76.84}, "sites": [["Na", "1a", 0, 0, 0], ["Cu", "2i", 0.468, 0.334, 0.1882], ["Ru", "1b", 0, 0, 0.5], ["Cl", "2i", 0.0902, 0.2597, 0.22], ["Cl", "2i", 0.1167, 0.2137, 0.654], ["Cl", "2i", 0.3764, 0.7659, 0.5298], ["Cl", "2i", 0.4493, 0.7275, 0.0745]], "relaxed_in": "r²SCAN+rVV10", "starting_structure": "a calculated one from the Alexandria database"}, "ground_state": {"method": "r²SCAN+rVV10", "program": "dft", "energy_above_hull_meV_per_atom": 44, "magnetic_order": "antiferromagnetic", "kind_of_order_is_decided_in_this_method": false}, "notes_on_the_results": {"notes": ["Electrons: 1.50 mₑ at 11° from the normal to the bc plane, 7.92 at 5° from [01−1] and 980 at 17° from [011], with a harmonic mean of 3.77. Their density-of-states mass, with all bands and valleys, is 5.72 mₑ. At the edge's own wavevector, the next band of its spin lies 0.19 eV higher. Among the states within 0.1 eV of the edge, that vertical distance falls to about 0.05 eV.", "Holes: 1.48 mₑ at 2° from [01−1], 2.91 at 7° from a and 900 at 17° from [011], with a harmonic mean of 2.94. Their density-of-states mass, with all bands and valleys, is 5.06 mₑ. At the edge's own wavevector, the next band of its spin lies 0.50 eV lower. Among the states within 0.1 eV of the edge, that vertical distance falls to about 0.26 eV.", "The magnetic cell is twice as large as the crystal's primitive cell. That folds the bands, so the next band can be the same one, brought from another wavevector.", "With a gap under 0.1 eV the masses are unsure, since a slight error in the levels could close it, or change a light mass greatly.", "The remaining notes are on the crystal's structure and ground state.", "The magnetic order is undecided, since the lowest states are too close to rank with confidence.", "The ground state leaves out spin–orbit coupling, which is strong on Ru, and can change or remove the moments, and with them the order and any gap."]}, "run_times": {"this_property": ["r²SCAN+rVV10 single point with band energies, 6 runs (24 atoms, 189 k-points, spin-polarised): from 1.8 min (bands at 1 k-point) to 8.7 min (bands at 320 k-points) on 16 vCPUs (Intel Xeon), summing to 26 min.", "BoltzTraP2, band interpolation and Boltzmann transport (24 atoms, 12 bands, 586 irreducible k-points): 8 s on 4 vCPUs (Intel Xeon).", "Together these used 6.8 vCPU-hours."]}}